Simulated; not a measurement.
{"material": "RhGe on β-Ga₂O₃(001)", "family": "contacts to zinc oxide and gallium oxide", "design": {"semiconductor": "beta-Ga2O3", "face": "(001)", "contact": "RhGe"}, "name": "RhGe on β-Ga₂O₃(001)", "semiconductor": "beta-Ga2O3", "semiconductor_face": "(001)", "contact": "RhGe", "contact_structure": "MnP type", "contact_space_group": "Pnma", "spin": "none, so any magnetic order is left out", "terminating_element": null, "segregated_element": null, "method": "Periodic cells of alternating semiconductor and contact, each with two interfaces and its own orientation of the contact, which takes the strain. The learned potential PET-MAD chose each cell's endings and arrangement. The DFT code then relaxed all but the semiconductor's middle in r²SCAN (PAW, 480 eV). A barrier joins r²SCAN's Fermi level to the bulk's HSE06 band edges through the electrostatic potential in that middle. It and the interface energy are means of the cell's two interfaces. The interface energy is against the bulk semiconductor and the strained contact, whose strain energy is the learned potential's, at the chemical potentials given, which are in the middle of any range that is left free, and against the pure element for any added atoms. That with no reservoir has each cell at the potentials that favour it least, of those that the two crystals allow. A relaxation has settled once its forces are under 0.12 eV/Å and the next step promises under 0.03 eV, or once they are under 0.35 eV/Å and two steps have gained under 0.03 eV.", "check_against_measurements": {"summary": "This method failed its comparison with measurements on such contacts. Against published electron barriers of 28 contacts on ZnO and β-Ga₂O₃, it was 0.57 eV off (root mean square), and 0.28 eV too low on average. The difference between two contacts was 0.75 eV off, which is worse than the 0.25 eV of predicting none, as it makes barriers vary with the metal far more than measured ones do. Compounds and interface energies are unchecked. That comparison came before the search was made to favour stoichiometric faces, and a rerun of most of its cases was still worse than predicting none. The calculated gaps of ZnO and β-Ga₂O₃ are only 2.50 and 4.19 eV, against a measured 3.35 (as quoted in Allen's thesis, University of Canterbury, 2008) and 4.88 (as quoted by Mock et al., Physical Review B 96, 245205, 2017), so hole barriers are probably too low. So these values are this method's, and aren't known to be a real contact's.", "properties": {}}, "notes": ["every interface is clean and at 0 K; the search lets the outer 3 to 4 Å of each crystal mix, which for a reactive metal can take up most or all of the contact, as that may be only 11 Å thick", "the search is short and can miss the lowest arrangement, and the barriers have no image lowering or band bending", "the k-mesh is shifted to leave out the zone's centre, so states at a band's very edge aren't sampled; a negative barrier means that the Fermi level lies in the band, and its size is rough", "in choosing the cells, any more or less O than a stoichiometric face has was priced at whichever end of the semiconductor's range of chemical potentials favours it least"], "caution": "Some of these results are doubtful; see the notes after them.", "electron_barrier_eV": 0.89, "hole_barrier_eV": 3.3, "hse06_band_gap_eV": 4.19, "interface_energy_J_per_m2": 1.82, "interface_energy_with_no_reservoir_J_per_m2": 2.1, "values_are": "means over the cells", "cells_without_a_result": 0, "barrier_standard_error_eV": 0.19, "barrier_standard_error_is": "from the 0.27 eV by which such a contact's cells usually scatter", "chemical_potentials_against_the_elements_eV": {"Ga": -2.61, "O": -1.74, "Rh": -0.56, "Ge": -0.56}, "cells": [{"contact_face": "(001)", "contact_strains_percent": [4.4, -5.1], "area_angstrom2": 74.5, "formula": "Ga64Ge36O96Rh32", "electron_barrier_eV": 0.9, "hole_barrier_eV": 3.29, "interface_energy_J_per_m2": 1.92, "rough_electron_barriers_at_the_semiconductors_upper_and_lower_faces_from_the_field_in_its_middle_eV": [0.96, 0.84], "k_mesh": [4, 2, 1], "largest_force_eV_per_angstrom": 0.037, "relaxation_settled": true, "thickest_mixed_layer_angstrom": 0.0, "contact_atoms": 68, "contact_atoms_over_3.6_angstrom_from_the_semiconductors": 48, "structure_from_the_learned_potential": {"lattice_angstrom": [[-1.519, 6.128, 0.0], [-12.153, 0.0, 0.0], [6.266, -2.839, 37.12]], "species": ["Ge", "Ge", "Ge", "Ge", "Rh", "Rh", "Rh", "Rh", "Rh", "Rh", "Rh", "Rh", "Ge", "Ge", "Ge", "Ge", "Ge", "Ge", "O", "O", "O", "O", "Ga", "Ga", "Ga", "Ga", "O", "O", "O", "O", "Ga", "Ga", "Ga", "Ga", "O", "O", "O", "O", "O", "O", "O", "O", "Ga", "Ga", "Ga", "Ga", "O", "O", "O", "O", "Ga", "Ga", "Ga", "Ga", "O", "O", "O", "O", "O", "O", "O", "O", "Ga", "Ga", "Ga", "Ga", "O", "O", "O", "O", "Ga", "Ga", "Ga", "Ga", "O", "O", "O", "O", "O", "O", "O", "O", "Ga", "Ga", "Ga", "Ga", "O", "O", "O", "O", "Ga", "Ga", "Ga", "Ga", "O", "O", "O", "O", "O", "O", "O", "O", "Ga", "Ga", "Ga", "Ga", "O", "O", "O", "O", "Ga", "Ga", "Ga", "Ga", "O", "O", "O", "O", "O", "O", "O", "O", "Ga", "Ga", "Ga", "Ga", "O", "O", "O", "O", "Ga", "Ga", "Ga", "Ga", "O", "O", "O", "O", "O", "O", "O", "O", "Ga", "Ga", "Ga", "Ga", "O", "O", "O", "O", "Ga", "Ga", "Ga", "Ga", "O", "O", "O", "O", "O", "O", "O", "O", "Ga", "Ga", "Ga", "Ga", "O", "O", "O", "O", "Ga", "Ga", "Ga", "Ga", "O", "O", "O", "O", "Ge", "Ge", "Ge", "Ge", "Ge", "Ge", "Rh", "Rh", "Rh", "Rh", "Rh", "Rh", "Rh", "Rh", "Ge", "Ge", "Ge", "Ge", "Ge", "Ge", "Ge", "Ge", "Rh", "Rh", "Rh", "Rh", "Rh", "Rh", "Rh", "Rh", "Ge", "Ge", "Ge", "Ge", "Ge", "Ge", "Ge", "Ge", "Rh", "Rh", "Rh", "Rh", "Rh", "Rh", "Rh", "Rh", "Ge", "Ge", "Ge", "Ge"], "cartesian_positions_angstrom": [[-1.397, 0.518, -15.066], [-8.636, 5.071, -14.976], [-2.28, 3.518, -14.875], [-8.014, 2.15, -14.825], [-4.365, 4.784, -13.998], [-10.121, 3.08, -13.96], [-10.76, 6.059, -13.953], [-3.568, 1.539, -13.958], [-6.431, 0.9, -13.518], [-1.435, 5.344, -13.483], [-0.724, 2.267, -13.363], [-7.311, 3.997, -12.996], [-5.05, 2.965, -12.509], [-10.757, 1.11, -12.466], [-6.04, 5.963, -12.409], [-1.793, 0.33, -12.361], [-11.671, 4.202, -12.27], [-9.202, 5.321, -12.174], [-10.639, 0.431, -10.744], [-4.496, 0.14, -10.635], [-7.644, 0.1, -10.617], [-1.579, 0.063, -10.604], [-7.535, 3.41, -10.426], [-1.458, 3.385, -10.295], [-4.56, 3.28, -10.138], [-10.657, 3.439, -10.097], [-9.096, 2.465, -9.967], [-2.95, 2.377, -9.887], [-12.162, 2.367, -9.777], [-6.138, 2.324, -9.756], [-12.15, 0.485, -9.461], [-9.131, 0.588, -9.451], [-6.086, 0.448, -9.445], [-3.03, 0.475, -9.396], [-1.468, 4.721, -8.946], [-7.571, 4.688, -8.913], [-4.552, 4.646, -8.83], [-10.658, 4.76, -8.799], [-10.631, 0.654, -8.108], [-4.538, 0.622, -8.103], [-7.614, 0.632, -8.096], [-1.51, 0.597, -8.082], [-6.084, 4.806, -7.442], [-9.117, 4.854, -7.427], [-12.143, 4.856, -7.415], [-3.051, 4.821, -7.413], [-9.12, 2.943, -7.149], [-3.032, 2.92, -7.129], [-12.154, 2.952, -7.091], [-6.067, 2.927, -7.074], [-7.6, 1.97, -6.789], [-1.509, 1.955, -6.785], [-4.552, 1.944, -6.772], [-10.635, 1.976, -6.774], [-1.522, 5.191, -6.291], [-10.632, 5.216, -6.26], [-7.595, 5.196, -6.287], [-4.565, 5.195, -6.274], [-10.635, 1.473, -5.028], [-7.599, 1.482, -5.032], [-4.553, 1.465, -5.022], [-1.518, 1.473, -5.029], [-1.519, 4.751, -4.484], [-10.634, 4.751, -4.484], [-7.596, 4.751, -4.484], [-4.557, 4.751, -4.484], [-12.153, 3.757, -4.196], [-9.115, 3.757, -4.196], [-6.076, 3.757, -4.196], [-3.038, 3.757, -4.196], [-12.153, 1.848, -3.866], [-9.115, 1.848, -3.866], [-6.076, 1.848, -3.866], [-3.038, 1.848, -3.866], [-1.519, 6.085, -3.178], [-10.634, 6.085, -3.178], [-7.596, 6.085, -3.178], [-4.557, 6.085, -3.178], [-10.634, 2.013, -2.462], [-7.596, 2.013, -2.462], [-4.557, 2.013, -2.462], [-1.519, 2.013, -2.462], [-10.634, 0.123, -1.775], [-7.596, 0.123, -1.775], [-4.557, 0.123, -1.775], [-1.519, 0.123, -1.775], [-12.153, 4.341, -1.445], [-9.115, 4.341, -1.445], [-6.076, 4.341, -1.445], [-3.038, 4.341, -1.445], [-10.634, 3.348, -1.156], [-7.596, 3.348, -1.156], [-4.557, 3.348, -1.156], [-1.519, 3.348, -1.156], [-12.153, 0.476, -0.616], [-9.115, 0.476, -0.616], [-6.076, 0.476, -0.616], [-3.038, 0.476, -0.616], [-10.634, 2.88, 0.616], [-7.596, 2.88, 0.616], [-4.557, 2.88, 0.616], [-1.519, 2.88, 0.616], [-12.153, 0.008, 1.156], [-9.115, 0.008, 1.156], [-6.076, 0.008, 1.156], [-3.038, 0.008, 1.156], [-12.153, 5.143, 1.445], [-9.115, 5.143, 1.445], [-6.076, 5.143, 1.445], [-3.038, 5.143, 1.445], [-12.153, 3.233, 1.775], [-9.115, 3.233, 1.775], [-6.076, 3.233, 1.775], [-3.038, 3.233, 1.775], [-12.153, 1.343, 2.462], [-9.115, 1.343, 2.462], [-6.076, 1.343, 2.462], [-3.038, 1.343, 2.462], [-10.634, 3.399, 3.178], [-7.596, 3.399, 3.178], [-4.557, 3.399, 3.178], [-1.519, 3.399, 3.178], [-10.634, 1.509, 3.866], [-7.596, 1.509, 3.866], [-4.557, 1.509, 3.866], [-1.519, 1.509, 3.866], [-12.153, 5.727, 4.196], [-9.115, 5.727, 4.196], [-6.076, 5.727, 4.196], [-3.038, 5.727, 4.196], [-10.634, 4.734, 4.484], [-7.596, 4.734, 4.484], [-4.557, 4.734, 4.484], [-1.519, 4.734, 4.484], [-12.149, 1.872, 5.036], [-9.116, 1.87, 5.034], [-6.08, 1.887, 5.025], [-3.038, 1.898, 5.022], [-10.632, 4.276, 6.268], [-7.608, 4.257, 6.262], [-4.55, 4.276, 6.272], [-1.51, 4.304, 6.289], [-9.109, 1.368, 6.782], [-6.08, 1.41, 6.783], [-3.048, 1.434, 6.784], [-12.15, 1.386, 6.797], [-4.561, 0.42, 7.055], [-1.536, 0.435, 7.087], [-7.584, 0.408, 7.121], [-10.631, 0.413, 7.167], [-6.086, 4.65, 7.382], [-9.114, 4.618, 7.419], [-3.032, 4.678, 7.432], [-12.144, 4.631, 7.443], [-6.094, 2.76, 8.084], [-3.036, 2.774, 8.102], [-12.128, 2.724, 8.108], [-9.111, 2.671, 8.135], [-10.597, 4.719, 8.823], [-4.579, 4.856, 8.838], [-7.629, 4.751, 8.832], [-1.54, 4.806, 8.926], [-4.596, 2.962, 9.44], [-1.528, 2.92, 9.454], [-10.622, 2.755, 9.469], [-7.592, 2.837, 9.472], [-4.57, 1.09, 9.687], [-1.437, 1.042, 9.78], [-7.522, 0.947, 9.894], [-10.624, 0.875, 10.02], [-3.036, 0.142, 10.1], [-10.567, 6.016, 10.145], [-7.492, 6.11, 10.148], [-1.567, 6.063, 10.438], [-12.132, 3.25, 10.626], [-3.133, 3.25, 10.678], [-6.086, 3.213, 10.69], [-9.122, 2.95, 10.75], [-6.288, 4.659, 11.8], [-12.204, 4.13, 12.192], [-9.845, 5.279, 12.426], [-3.293, 3.473, 12.46], [-9.065, 2.291, 12.482], [-2.612, 0.476, 12.524], [-1.956, 5.46, 13.04], [-7.085, 1.053, 13.512], [-7.856, 4.157, 13.57], [-1.264, 2.542, 13.598], [-4.904, 4.738, 13.953], [-10.631, 3.395, 14.008], [-4.043, 1.788, 14.071], [-9.831, 0.341, 14.04], [-11.903, 1.242, 14.912], [-6.954, 6.012, 14.942], [-6.22, 2.834, 14.959], [-12.747, 4.477, 15.022], [-3.167, 5.306, 15.636], [-2.413, 2.272, 15.801], [-8.125, 0.753, 15.721], [-8.912, 3.805, 15.815], [-4.512, 3.351, 16.641], [-3.728, 0.244, 16.63], [-10.99, 4.909, 16.657], [-10.228, 1.816, 16.644], [-7.354, 2.554, 17.286], [-8.125, 5.671, 17.278], [-1.682, 4.144, 17.311], [-0.9, 0.981, 17.239], [-6.006, 4.572, 18.181], [-5.239, 1.504, 18.192], [-12.483, 6.123, 18.24], [-11.723, 3.041, 18.176], [-3.41, 3.64, 18.989], [-2.638, 0.541, 18.951], [-9.872, 5.182, 18.965], [-9.101, 2.091, 18.964], [-2.065, 5.67, 19.945], [-1.292, 2.554, 19.858], [-6.987, 1.022, 19.89], [-7.737, 4.104, 19.835], [-4.899, 4.856, 20.55], [-4.125, 1.773, 20.506], [-9.86, 0.286, 20.555], [-10.606, 3.344, 20.489], [-6.21, 2.854, 21.387], [-7.004, 5.928, 21.431], [-12.682, 4.409, 21.41], [-11.97, 1.358, 21.491]]}, "structure_relaxed_in_r2scan": {"lattice_angstrom": [[-1.519, 6.128, 0.0], [-12.153, 0.0, 0.0], [6.313, -2.845, 37.056]], "species": ["Ge", "Ge", "Ge", "Ge", "Rh", "Rh", "Rh", "Rh", "Rh", "Rh", "Rh", "Rh", "Ge", "Ge", "Ge", "Ge", "Ge", "Ge", "O", "O", "O", "O", "Ga", "Ga", "Ga", "Ga", "O", "O", "O", "O", "Ga", "Ga", "Ga", "Ga", "O", "O", "O", "O", "O", "O", "O", "O", "Ga", "Ga", "Ga", "Ga", "O", "O", "O", "O", "Ga", "Ga", "Ga", "Ga", "O", "O", "O", "O", "O", "O", "O", "O", "Ga", "Ga", "Ga", "Ga", "O", "O", "O", "O", "Ga", "Ga", "Ga", "Ga", "O", "O", "O", "O", "O", "O", "O", "O", "Ga", "Ga", "Ga", "Ga", "O", "O", "O", "O", "Ga", "Ga", "Ga", "Ga", "O", "O", "O", "O", "O", "O", "O", "O", "Ga", "Ga", "Ga", "Ga", "O", "O", "O", "O", "Ga", "Ga", "Ga", "Ga", "O", "O", "O", "O", "O", "O", "O", "O", "Ga", "Ga", "Ga", "Ga", "O", "O", "O", "O", "Ga", "Ga", "Ga", "Ga", "O", "O", "O", "O", "O", "O", "O", "O", "Ga", "Ga", "Ga", "Ga", "O", "O", "O", "O", "Ga", "Ga", "Ga", "Ga", "O", "O", "O", "O", "O", "O", "O", "O", "Ga", "Ga", "Ga", "Ga", "O", "O", "O", "O", "Ga", "Ga", "Ga", "Ga", "O", "O", "O", "O", "Ge", "Ge", "Ge", "Ge", "Ge", "Ge", "Rh", "Rh", "Rh", "Rh", "Rh", "Rh", "Rh", "Rh", "Ge", "Ge", "Ge", "Ge", "Ge", "Ge", "Ge", "Ge", "Rh", "Rh", "Rh", "Rh", "Rh", "Rh", "Rh", "Rh", "Ge", "Ge", "Ge", "Ge", "Ge", "Ge", "Ge", "Ge", "Rh", "Rh", "Rh", "Rh", "Rh", "Rh", "Rh", "Rh", "Ge", "Ge", "Ge", "Ge"], "cartesian_positions_angstrom": [[-1.397, 0.593, -15.008], [-8.62, 5.082, -14.933], [-2.288, 3.558, -14.85], [-8.017, 2.182, -14.811], [-4.335, 4.81, -13.969], [-10.137, 3.07, -13.934], [-10.754, 6.115, -13.906], [-3.601, 1.594, -13.901], [-6.444, 0.972, -13.458], [-1.433, 5.338, -13.389], [-0.775, 2.354, -13.255], [-7.35, 3.983, -12.923], [-5.036, 3.03, -12.456], [-10.795, 1.142, -12.466], [-6.046, 5.943, -12.419], [-1.819, 0.364, -12.356], [-11.6, 4.236, -12.258], [-9.188, 5.374, -12.161], [-10.633, 0.437, -10.736], [-4.504, 0.128, -10.628], [-7.636, 0.145, -10.598], [-1.586, 0.076, -10.598], [-7.526, 3.394, -10.414], [-1.454, 3.363, -10.335], [-4.542, 3.288, -10.112], [-10.663, 3.447, -10.094], [-9.097, 2.479, -9.923], [-2.946, 2.374, -9.832], [-12.153, 2.374, -9.737], [-6.121, 2.335, -9.712], [-12.147, 0.485, -9.473], [-9.133, 0.602, -9.447], [-6.077, 0.455, -9.444], [-3.033, 0.48, -9.395], [-1.471, 4.721, -8.934], [-7.575, 4.696, -8.872], [-4.548, 4.658, -8.799], [-10.655, 4.766, -8.783], [-10.63, 0.658, -8.094], [-4.535, 0.627, -8.088], [-7.616, 0.641, -8.079], [-1.505, 0.602, -8.072], [-6.084, 4.819, -7.44], [-9.113, 4.867, -7.434], [-12.147, 4.864, -7.428], [-3.044, 4.832, -7.424], [-9.121, 2.958, -7.11], [-3.031, 2.935, -7.09], [-12.154, 2.964, -7.061], [-6.068, 2.943, -7.038], [-7.6, 1.979, -6.789], [-1.508, 1.96, -6.791], [-4.552, 1.956, -6.773], [-10.636, 1.984, -6.777], [-1.52, 5.193, -6.28], [-10.633, 5.216, -6.252], [-7.594, 5.205, -6.27], [-4.561, 5.201, -6.261], [-10.635, 1.488, -5.019], [-7.599, 1.496, -5.021], [-4.554, 1.48, -5.012], [-1.517, 1.487, -5.021], [-1.519, 4.751, -4.484], [-10.634, 4.751, -4.484], [-7.596, 4.751, -4.484], [-4.557, 4.751, -4.484], [-12.153, 3.757, -4.196], [-9.115, 3.757, -4.196], [-6.076, 3.757, -4.196], [-3.038, 3.757, -4.196], [-12.153, 1.848, -3.866], [-9.115, 1.848, -3.866], [-6.076, 1.848, -3.866], [-3.038, 1.848, -3.866], [-1.519, 6.085, -3.178], [-10.634, 6.085, -3.178], [-7.596, 6.085, -3.178], [-4.557, 6.085, -3.178], [-10.634, 2.013, -2.462], [-7.596, 2.013, -2.462], [-4.557, 2.013, -2.462], [-1.519, 2.013, -2.462], [-10.634, 0.123, -1.775], [-7.596, 0.123, -1.775], [-4.557, 0.123, -1.775], [-1.519, 0.123, -1.775], [-12.153, 4.341, -1.445], [-9.115, 4.341, -1.445], [-6.076, 4.341, -1.445], [-3.038, 4.341, -1.445], [-10.634, 3.348, -1.156], [-7.596, 3.348, -1.156], [-4.557, 3.348, -1.156], [-1.519, 3.348, -1.156], [-12.153, 0.476, -0.616], [-9.115, 0.476, -0.616], [-6.076, 0.476, -0.616], [-3.038, 0.476, -0.616], [-10.634, 2.88, 0.616], [-7.596, 2.88, 0.616], [-4.557, 2.88, 0.616], [-1.519, 2.88, 0.616], [-12.153, 0.008, 1.156], [-9.115, 0.008, 1.156], [-6.076, 0.008, 1.156], [-3.038, 0.008, 1.156], [-12.153, 5.143, 1.445], [-9.115, 5.143, 1.445], [-6.076, 5.143, 1.445], [-3.038, 5.143, 1.445], [-12.153, 3.233, 1.775], [-9.115, 3.233, 1.775], [-6.076, 3.233, 1.775], [-3.038, 3.233, 1.775], [-12.153, 1.343, 2.462], [-9.115, 1.343, 2.462], [-6.076, 1.343, 2.462], [-3.038, 1.343, 2.462], [-10.634, 3.399, 3.178], [-7.596, 3.399, 3.178], [-4.557, 3.399, 3.178], [-1.519, 3.399, 3.178], [-10.634, 1.509, 3.866], [-7.596, 1.509, 3.866], [-4.557, 1.509, 3.866], [-1.519, 1.509, 3.866], [-12.153, 5.727, 4.196], [-9.115, 5.727, 4.196], [-6.076, 5.727, 4.196], [-3.038, 5.727, 4.196], [-10.634, 4.734, 4.484], [-7.596, 4.734, 4.484], [-4.557, 4.734, 4.484], [-1.519, 4.734, 4.484], [-12.149, 1.854, 5.027], [-9.117, 1.852, 5.026], [-6.081, 1.867, 5.015], [-3.039, 1.878, 5.015], [-10.635, 4.267, 6.258], [-7.61, 4.244, 6.246], [-4.552, 4.264, 6.258], [-1.514, 4.293, 6.275], [-9.111, 1.348, 6.783], [-6.083, 1.389, 6.783], [-3.054, 1.417, 6.788], [-12.155, 1.371, 6.798], [-4.565, 0.394, 7.025], [-1.541, 0.415, 7.053], [-7.587, 0.383, 7.093], [-10.634, 0.391, 7.131], [-6.088, 4.623, 7.385], [-9.118, 4.592, 7.421], [-3.033, 4.662, 7.439], [-12.152, 4.612, 7.453], [-6.103, 2.74, 8.068], [-3.039, 2.763, 8.088], [-12.128, 2.71, 8.092], [-9.114, 2.65, 8.126], [-10.597, 4.709, 8.808], [-4.588, 4.843, 8.813], [-7.635, 4.73, 8.799], [-1.54, 4.791, 8.894], [-4.607, 2.959, 9.446], [-1.54, 2.908, 9.46], [-10.627, 2.736, 9.472], [-7.595, 2.813, 9.479], [-4.58, 1.09, 9.637], [-1.456, 1.022, 9.733], [-7.514, 0.918, 9.871], [-10.625, 0.853, 9.986], [-3.06, 0.141, 10.102], [-10.566, 6.0, 10.152], [-7.474, 6.089, 10.114], [-1.582, 6.069, 10.434], [-12.138, 3.211, 10.61], [-3.139, 3.245, 10.668], [-6.103, 3.205, 10.676], [-9.127, 2.928, 10.74], [-6.275, 4.677, 11.782], [-12.177, 4.148, 12.161], [-9.845, 5.3, 12.42], [-3.276, 3.506, 12.466], [-9.042, 2.325, 12.506], [-2.561, 0.528, 12.505], [-1.94, 5.478, 12.974], [-7.107, 1.08, 13.491], [-7.871, 4.232, 13.538], [-1.232, 2.563, 13.555], [-4.917, 4.78, 13.894], [-10.624, 3.427, 13.981], [-4.023, 1.783, 14.058], [-9.84, 0.381, 14.021], [-11.916, 1.264, 14.899], [-6.955, 6.053, 14.942], [-6.223, 2.862, 14.913], [-12.769, 4.522, 14.998], [-3.145, 5.339, 15.632], [-2.378, 2.295, 15.777], [-8.111, 0.773, 15.714], [-8.884, 3.838, 15.805], [-4.487, 3.384, 16.589], [-3.702, 0.271, 16.622], [-10.982, 4.927, 16.64], [-10.202, 1.849, 16.622], [-7.329, 2.585, 17.263], [-8.096, 5.696, 17.268], [-1.651, 4.15, 17.297], [-0.868, 1.026, 17.238], [-5.975, 4.594, 18.162], [-5.215, 1.543, 18.163], [-12.457, 6.148, 18.215], [-11.692, 3.073, 18.16], [-3.404, 3.658, 18.945], [-2.631, 0.571, 18.924], [-9.859, 5.205, 18.936], [-9.091, 2.125, 18.92], [-2.059, 5.678, 19.912], [-1.275, 2.589, 19.831], [-6.986, 1.066, 19.866], [-7.726, 4.125, 19.816], [-4.895, 4.873, 20.516], [-4.102, 1.81, 20.487], [-9.844, 0.319, 20.512], [-10.579, 3.369, 20.481], [-6.205, 2.88, 21.375], [-6.998, 5.958, 21.394], [-12.671, 4.43, 21.379], [-11.946, 1.383, 21.448]]}}, {"contact_face": "(001)", "contact_strains_percent": [5.1, -5.8], "area_angstrom2": 55.9, "formula": "Ga48Ge34O72Rh30", "electron_barrier_eV": 0.88, "hole_barrier_eV": 3.31, "interface_energy_J_per_m2": 1.72, "k_mesh": [4, 4, 1], "largest_force_eV_per_angstrom": 0.035, "relaxation_settled": true, "thickest_mixed_layer_angstrom": 0.0, "contact_atoms": 64, "contact_atoms_over_3.6_angstrom_from_the_semiconductors": 47, "structure_from_the_learned_potential": {"lattice_angstrom": [[-1.519, 6.128, 0.0], [-9.115, 0.0, 0.0], [-3.396, 2.149, 40.83]], "species": ["Ge", "Ge", "Ge", "Rh", "Rh", "Rh", "Rh", "Rh", "Rh", "Ge", "Ge", "Ge", "Ge", "Ge", "O", "O", "O", "Ga", "Ga", "Ga", "O", "O", "O", "Ga", "Ga", "Ga", "O", "O", "O", "O", "O", "O", "Ga", "Ga", "Ga", "O", "O", "O", "Ga", "Ga", "Ga", "O", "O", "O", "O", "O", "O", "Ga", "Ga", "Ga", "O", "O", "O", "Ga", "Ga", "Ga", "O", "O", "O", "O", "O", "O", "Ga", "Ga", "Ga", "O", "O", "O", "Ga", "Ga", "Ga", "O", "O", "O", "O", "O", "O", "Ga", "Ga", "Ga", "O", "O", "O", "Ga", "Ga", "Ga", "O", "O", "O", "O", "O", "O", "Ga", "Ga", "Ga", "O", "O", "O", "Ga", "Ga", "Ga", "O", "O", "O", "O", "O", "O", "Ga", "Ga", "Ga", "O", "O", "O", "Ga", "Ga", "Ga", "O", "O", "O", "O", "O", "O", "Ga", "Ga", "Ga", "O", "O", "O", "Ga", "Ga", "Ga", "O", "O", "O", "Ge", "Ge", "Ge", "Ge", "Ge", "Rh", "Rh", "Rh", "Rh", "Rh", "Rh", "Ge", "Ge", "Ge", "Ge", "Ge", "Ge", "Rh", "Rh", "Rh", "Rh", "Rh", "Rh", "Ge", "Ge", "Ge", "Ge", "Ge", "Ge", "Rh", "Rh", "Rh", "Rh", "Rh", "Rh", "Ge", "Ge", "Ge", "Ge", "Ge", "Ge", "Rh", "Rh", "Rh", "Rh", "Rh", "Rh", "Ge", "Ge", "Ge"], "cartesian_positions_angstrom": [[-3.888, 3.815, -15.413], [-1.35, 5.69, -15.272], [-6.451, 1.888, -15.044], [-3.587, 1.789, -13.999], [-7.945, 5.695, -14.158], [-3.336, 5.623, -13.9], [-5.741, 3.938, -13.818], [-8.696, 1.435, -13.72], [-1.428, 3.618, -12.736], [-7.909, 3.508, -12.66], [-4.507, 0.03, -12.646], [-3.799, 3.716, -12.359], [-9.519, 5.753, -12.282], [-1.586, 1.256, -12.306], [-4.554, 0.096, -10.809], [-1.544, 0.346, -10.71], [-7.626, 0.112, -10.602], [-1.501, 3.398, -10.245], [-7.581, 3.357, -10.217], [-4.537, 3.348, -10.1], [-6.059, 2.334, -9.881], [-9.105, 2.396, -9.762], [-3.009, 2.366, -9.74], [-6.059, 0.446, -9.511], [-3.049, 0.481, -9.479], [-9.134, 0.519, -9.401], [-7.565, 4.696, -8.87], [-1.56, 4.715, -8.878], [-4.566, 4.728, -8.847], [-4.564, 0.624, -8.149], [-7.584, 0.616, -8.095], [-1.523, 0.617, -8.077], [-9.112, 4.846, -7.428], [-6.081, 4.843, -7.415], [-3.039, 4.849, -7.404], [-6.072, 2.935, -7.13], [-9.114, 2.952, -7.093], [-3.05, 2.95, -7.078], [-4.56, 1.944, -6.794], [-7.595, 1.959, -6.788], [-1.523, 1.973, -6.782], [-1.512, 5.204, -6.275], [-7.592, 5.211, -6.276], [-4.569, 5.218, -6.27], [-7.594, 1.477, -5.031], [-4.561, 1.469, -5.035], [-1.52, 1.475, -5.029], [-1.519, 4.751, -4.484], [-7.596, 4.751, -4.484], [-4.557, 4.751, -4.484], [-9.115, 3.757, -4.196], [-6.076, 3.757, -4.196], [-3.038, 3.757, -4.196], [-9.115, 1.848, -3.866], [-6.076, 1.848, -3.866], [-3.038, 1.848, -3.866], [-1.519, 6.085, -3.178], [-7.596, 6.085, -3.178], [-4.557, 6.085, -3.178], [-7.596, 2.013, -2.462], [-4.557, 2.013, -2.462], [-1.519, 2.013, -2.462], [-7.596, 0.123, -1.775], [-4.557, 0.123, -1.775], [-1.519, 0.123, -1.775], [-9.115, 4.341, -1.445], [-6.076, 4.341, -1.445], [-3.038, 4.341, -1.445], [-7.596, 3.348, -1.156], [-4.557, 3.348, -1.156], [-1.519, 3.348, -1.156], [-9.115, 0.476, -0.616], [-6.076, 0.476, -0.616], [-3.038, 0.476, -0.616], [-7.596, 2.88, 0.616], [-4.557, 2.88, 0.616], [-1.519, 2.88, 0.616], [-9.115, 0.008, 1.156], [-6.076, 0.008, 1.156], [-3.038, 0.008, 1.156], [-9.115, 5.143, 1.445], [-6.076, 5.143, 1.445], [-3.038, 5.143, 1.445], [-9.115, 3.233, 1.775], [-6.076, 3.233, 1.775], [-3.038, 3.233, 1.775], [-9.115, 1.343, 2.462], [-6.076, 1.343, 2.462], [-3.038, 1.343, 2.462], [-7.596, 3.399, 3.178], [-4.557, 3.399, 3.178], [-1.519, 3.399, 3.178], [-7.596, 1.509, 3.866], [-4.557, 1.509, 3.866], [-1.519, 1.509, 3.866], [-9.115, 5.727, 4.196], [-6.076, 5.727, 4.196], [-3.038, 5.727, 4.196], [-7.596, 4.734, 4.484], [-4.557, 4.734, 4.484], [-1.519, 4.734, 4.484], [-9.112, 1.886, 5.036], [-6.078, 1.885, 5.025], [-3.037, 1.881, 5.031], [-7.597, 4.28, 6.277], [-4.56, 4.289, 6.283], [-1.516, 4.269, 6.269], [-6.08, 1.395, 6.774], [-3.029, 1.382, 6.783], [-9.11, 1.414, 6.796], [-4.558, 0.412, 7.086], [-1.505, 0.416, 7.103], [-7.6, 0.42, 7.129], [-9.117, 4.639, 7.406], [-3.04, 4.646, 7.42], [-6.074, 4.65, 7.436], [-6.091, 2.736, 8.08], [-3.022, 2.73, 8.09], [-9.118, 2.739, 8.142], [-1.536, 4.753, 8.831], [-7.603, 4.808, 8.856], [-4.51, 4.765, 8.903], [-4.519, 2.811, 9.369], [-7.62, 2.919, 9.479], [-1.521, 2.876, 9.512], [-4.537, 0.936, 9.761], [-1.553, 0.99, 9.815], [-7.662, 1.029, 9.882], [-1.563, 6.103, 10.118], [-6.102, 0.036, 10.183], [-4.57, 6.061, 10.329], [-6.013, 3.171, 10.564], [-9.111, 3.405, 10.732], [-3.051, 2.991, 10.762], [-5.486, 3.624, 12.185], [-2.152, 5.502, 12.393], [-2.974, 2.11, 12.392], [-9.106, 3.507, 12.572], [-5.931, 0.033, 12.629], [-4.658, 5.786, 12.932], [-0.884, 1.536, 13.569], [-7.079, 4.014, 13.85], [-4.97, 1.91, 13.87], [-9.401, 5.643, 14.127], [-2.648, 3.797, 14.165], [-7.783, 1.898, 14.88], [-4.956, 4.134, 15.092], [-2.676, 5.964, 15.232], [-8.15, 4.613, 16.03], [-3.999, 0.556, 15.715], [-1.431, 2.484, 15.833], [-1.491, 4.697, 16.881], [-6.394, 0.83, 16.628], [-3.912, 2.762, 16.779], [-8.605, 2.686, 17.403], [-5.908, 4.892, 17.347], [-1.959, 0.686, 17.417], [-6.003, 2.586, 18.263], [-3.451, 4.547, 18.394], [-8.471, 0.453, 18.291], [-9.779, 3.943, 19.17], [-7.256, 6.058, 19.013], [-3.22, 1.928, 19.111], [-7.211, 3.794, 20.002], [-4.724, 5.785, 20.032], [-0.671, 1.657, 20.063], [-5.25, 1.702, 20.596], [-2.685, 3.702, 20.684], [-9.215, 5.829, 20.592], [-7.799, 1.983, 21.552], [-5.216, 3.957, 21.556], [-2.694, 5.978, 21.578], [-8.031, 4.59, 22.331], [-3.986, 0.484, 22.3], [-1.392, 2.502, 22.446], [-1.441, 4.792, 23.318], [-6.517, 0.746, 23.213], [-3.945, 2.733, 23.253], [-8.442, 2.888, 24.019], [-5.946, 4.783, 23.854], [-2.018, 0.589, 23.874], [-6.033, 2.57, 24.825], [-3.498, 4.528, 24.901], [-8.63, 0.571, 24.779]]}, "structure_relaxed_in_r2scan": {"lattice_angstrom": [[-1.519, 6.128, 0.0], [-9.115, 0.0, 0.0], [-3.425, 2.081, 40.809]], "species": ["Ge", "Ge", "Ge", "Rh", "Rh", "Rh", "Rh", "Rh", "Rh", "Ge", "Ge", "Ge", "Ge", "Ge", "O", "O", "O", "Ga", "Ga", "Ga", "O", "O", "O", "Ga", "Ga", "Ga", "O", "O", "O", "O", "O", "O", "Ga", "Ga", "Ga", "O", "O", "O", "Ga", "Ga", "Ga", "O", "O", "O", "O", "O", "O", "Ga", "Ga", "Ga", "O", "O", "O", "Ga", "Ga", "Ga", "O", "O", "O", "O", "O", "O", "Ga", "Ga", "Ga", "O", "O", "O", "Ga", "Ga", "Ga", "O", "O", "O", "O", "O", "O", "Ga", "Ga", "Ga", "O", "O", "O", "Ga", "Ga", "Ga", "O", "O", "O", "O", "O", "O", "Ga", "Ga", "Ga", "O", "O", "O", "Ga", "Ga", "Ga", "O", "O", "O", "O", "O", "O", "Ga", "Ga", "Ga", "O", "O", "O", "Ga", "Ga", "Ga", "O", "O", "O", "O", "O", "O", "Ga", "Ga", "Ga", "O", "O", "O", "Ga", "Ga", "Ga", "O", "O", "O", "Ge", "Ge", "Ge", "Ge", "Ge", "Rh", "Rh", "Rh", "Rh", "Rh", "Rh", "Ge", "Ge", "Ge", "Ge", "Ge", "Ge", "Rh", "Rh", "Rh", "Rh", "Rh", "Rh", "Ge", "Ge", "Ge", "Ge", "Ge", "Ge", "Rh", "Rh", "Rh", "Rh", "Rh", "Rh", "Ge", "Ge", "Ge", "Ge", "Ge", "Ge", "Rh", "Rh", "Rh", "Rh", "Rh", "Rh", "Ge", "Ge", "Ge"], "cartesian_positions_angstrom": [[-3.822, 3.835, -15.417], [-1.366, 5.763, -15.316], [-6.486, 1.942, -15.063], [-3.607, 1.828, -13.939], [-7.834, 5.775, -14.104], [-3.335, 5.625, -13.889], [-5.708, 3.947, -13.822], [-8.718, 1.466, -13.712], [-1.461, 3.599, -12.744], [-7.919, 3.538, -12.704], [-4.453, 0.039, -12.599], [-3.834, 3.737, -12.31], [-9.499, 5.78, -12.315], [-1.564, 1.239, -12.295], [-4.535, 0.105, -10.761], [-1.543, 0.367, -10.68], [-7.623, 0.109, -10.603], [-1.511, 3.406, -10.253], [-7.58, 3.367, -10.244], [-4.542, 3.35, -10.071], [-6.069, 2.341, -9.846], [-9.103, 2.412, -9.759], [-3.007, 2.38, -9.691], [-6.062, 0.45, -9.515], [-3.045, 0.495, -9.459], [-9.126, 0.531, -9.411], [-7.567, 4.698, -8.853], [-1.556, 4.724, -8.862], [-4.558, 4.735, -8.803], [-4.566, 0.632, -8.125], [-7.588, 0.624, -8.086], [-1.514, 0.626, -8.06], [-9.112, 4.851, -7.446], [-6.081, 4.855, -7.418], [-3.036, 4.86, -7.407], [-6.071, 2.948, -7.094], [-9.113, 2.96, -7.068], [-3.049, 2.964, -7.039], [-4.56, 1.954, -6.791], [-7.594, 1.967, -6.793], [-1.523, 1.983, -6.783], [-1.509, 5.2, -6.265], [-7.596, 5.21, -6.266], [-4.567, 5.224, -6.254], [-7.594, 1.494, -5.022], [-4.561, 1.484, -5.022], [-1.518, 1.492, -5.018], [-1.519, 4.751, -4.484], [-7.596, 4.751, -4.484], [-4.557, 4.751, -4.484], [-9.115, 3.757, -4.196], [-6.076, 3.757, -4.196], [-3.038, 3.757, -4.196], [-9.115, 1.848, -3.866], [-6.076, 1.848, -3.866], [-3.038, 1.848, -3.866], [-1.519, 6.085, -3.178], [-7.596, 6.085, -3.178], [-4.557, 6.085, -3.178], [-7.596, 2.013, -2.462], [-4.557, 2.013, -2.462], [-1.519, 2.013, -2.462], [-7.596, 0.123, -1.775], [-4.557, 0.123, -1.775], [-1.519, 0.123, -1.775], [-9.115, 4.341, -1.445], [-6.076, 4.341, -1.445], [-3.038, 4.341, -1.445], [-7.596, 3.348, -1.156], [-4.557, 3.348, -1.156], [-1.519, 3.348, -1.156], [-9.115, 0.476, -0.616], [-6.076, 0.476, -0.616], [-3.038, 0.476, -0.616], [-7.596, 2.88, 0.616], [-4.557, 2.88, 0.616], [-1.519, 2.88, 0.616], [-9.115, 0.008, 1.156], [-6.076, 0.008, 1.156], [-3.038, 0.008, 1.156], [-9.115, 5.143, 1.445], [-6.076, 5.143, 1.445], [-3.038, 5.143, 1.445], [-9.115, 3.233, 1.775], [-6.076, 3.233, 1.775], [-3.038, 3.233, 1.775], [-9.115, 1.343, 2.462], [-6.076, 1.343, 2.462], [-3.038, 1.343, 2.462], [-7.596, 3.399, 3.178], [-4.557, 3.399, 3.178], [-1.519, 3.399, 3.178], [-7.596, 1.509, 3.866], [-4.557, 1.509, 3.866], [-1.519, 1.509, 3.866], [-9.115, 5.727, 4.196], [-6.076, 5.727, 4.196], [-3.038, 5.727, 4.196], [-7.596, 4.734, 4.484], [-4.557, 4.734, 4.484], [-1.519, 4.734, 4.484], [-9.112, 1.87, 5.027], [-6.079, 1.87, 5.015], [-3.038, 1.866, 5.02], [-7.599, 4.277, 6.266], [-4.56, 4.287, 6.269], [-1.519, 4.264, 6.255], [-6.083, 1.388, 6.777], [-3.032, 1.373, 6.784], [-9.112, 1.407, 6.8], [-4.561, 0.402, 7.055], [-1.506, 0.404, 7.067], [-7.602, 0.408, 7.093], [-9.12, 4.628, 7.412], [-3.04, 4.635, 7.424], [-6.075, 4.642, 7.443], [-6.09, 2.732, 8.067], [-3.028, 2.725, 8.071], [-9.122, 2.734, 8.129], [-1.535, 4.747, 8.81], [-7.612, 4.802, 8.841], [-4.519, 4.762, 8.876], [-4.524, 2.807, 9.363], [-7.626, 2.917, 9.487], [-1.519, 2.865, 9.508], [-4.549, 0.933, 9.722], [-1.55, 0.979, 9.774], [-7.668, 1.032, 9.826], [-1.56, 6.096, 10.117], [-6.114, 0.046, 10.182], [-4.577, 6.076, 10.316], [-6.018, 3.17, 10.554], [-9.117, 3.36, 10.744], [-3.051, 2.981, 10.733], [-5.493, 3.661, 12.174], [-2.129, 5.52, 12.388], [-2.99, 2.136, 12.385], [-9.095, 3.539, 12.593], [-5.99, 0.092, 12.617], [-4.653, 5.822, 12.9], [-0.876, 1.555, 13.542], [-7.065, 4.092, 13.838], [-4.982, 1.939, 13.827], [-9.413, 5.674, 14.109], [-2.657, 3.812, 14.123], [-7.752, 1.925, 14.851], [-4.942, 4.13, 15.103], [-2.696, 5.961, 15.215], [-8.137, 4.568, 16.063], [-4.029, 0.561, 15.738], [-1.465, 2.496, 15.832], [-1.475, 4.718, 16.853], [-6.454, 0.78, 16.615], [-3.91, 2.759, 16.778], [-8.66, 2.634, 17.362], [-5.895, 4.85, 17.324], [-1.972, 0.658, 17.388], [-5.991, 2.537, 18.254], [-3.417, 4.53, 18.388], [-8.463, 0.433, 18.323], [-9.748, 3.938, 19.15], [-7.238, 6.035, 19.004], [-3.208, 1.923, 19.124], [-7.193, 3.784, 19.982], [-4.695, 5.776, 20.025], [-0.652, 1.664, 20.054], [-5.249, 1.672, 20.573], [-2.635, 3.728, 20.657], [-9.208, 5.811, 20.598], [-7.766, 1.966, 21.534], [-5.186, 3.93, 21.506], [-2.679, 5.988, 21.564], [-8.036, 4.546, 22.326], [-3.963, 0.433, 22.275], [-1.404, 2.479, 22.41], [-1.431, 4.761, 23.291], [-6.488, 0.702, 23.209], [-3.983, 2.659, 23.204], [-8.473, 2.832, 24.004], [-5.942, 4.729, 23.831], [-1.969, 0.581, 23.891], [-6.043, 2.54, 24.826], [-3.498, 4.487, 24.842], [-8.619, 0.535, 24.736]]}}], "notes_on_the_results": {"notes": ["the search could add or remove atoms at the chemical potentials given, as if from a reservoir, and the interface energy includes what that gained; had the two crystals been their only source, with pure elements left over, the same cells would give 2.10 J/m², or less if those elements reacted in turn", "the learned potential has this contact's own cell up to 4% from r²SCAN's, so its choice of cells, and the strain energy that the interface energy rests on, are less sure", "the valence edge is the highest level on the k-mesh, without spin–orbit coupling, so the gap and the hole barrier may be a little over this method's converged values"]}, "run_times": ["structure search with the learned potential PET-MAD, 2 runs (184 to 228 atoms): 851 to 1,211 s each on 16 vCPUs (AMD EPYC, Intel Xeon).", "r²SCAN relaxation, 2 runs (184 to 228 atoms): 765 to 1,118 s each on 16 vCPUs (Intel Xeon).", "r²SCAN single point (228 atoms): 1,914 s on 16 vCPUs (Intel Xeon).", "r²SCAN single point (184 atoms): 248 s on 16 vCPUs (AMD EPYC)."]}